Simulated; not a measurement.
{"formula": "Ba2Pd2Ga3", "space_group": "C2/m", "property": "plasma frequency and Fermi velocity", "method": {"name": "r²SCAN", "program": "The DFT code and BoltzTraP2 26.3.1", "known_error": "In our tests on 28 metals, its plasma frequencies missed the measured ones by 13% in the median and were mostly too high, most of all in the magnets Fe and FeSn, at 1.7 and 2.6 times the measured."}, "notes": ["BoltzTraP2 interpolated the bands from 2570 irreducible k-points. The sums over the Fermi surface are at 300 K, without spin–orbit coupling. The plasma frequency is Drude's, unscreened. All electrons are taken to have one mean free path λ, which isn't calculated. Correlations that make electrons heavier are left out."], "values": {"plasma_frequency_eV": 3.49, "rms_fermi_velocity_1e5_m_per_s": 4.6, "resistivity_times_mean_free_path_1e-16_ohm_m2": 20.5, "lowest_plasma_frequency_eV": 2.95, "highest_plasma_frequency_eV": 4.3, "resistivity_times_mean_free_path_along_best_axis_1e-16_ohm_m2": 15.0, "resistivity_times_mean_free_path_along_worst_axis_1e-16_ohm_m2": 26.0}, "structure": {"cell": {"a": 11.948, "b": 4.177, "c": 7.938, "beta": 122.38}, "sites": [["Ba", "4i", 0.3676, 0, 0.2454], ["Pd", "4i", 0.3763, 0, 0.7973], ["Ga", "2a", 0, 0, 0], ["Ga", "4i", 0.1602, 0, 0.4351]], "relaxed_in": "r²SCAN", "starting_structure": "a calculated one from the Alexandria database"}, "ground_state": {"method": "r²SCAN", "program": "dft", "energy_above_hull_meV_per_atom": 51, "magnetic_order": "none"}, "notes_on_the_results": {"notes": ["The plasma frequency is 4.30 eV along b, 3.07 at 11° from the normal to the ab plane and 2.95 at 11° from a, with a root mean square of 3.49. On their own k-mesh, these sums have 0.53 states per eV and atom at the Fermi level.", "The resistivity times λ is 15.0 × 10⁻¹⁶ Ω m² along b, 24.3 at 8° from the normal to the ab plane and 26.0 at 8° from a, with a harmonic mean of 20.5."]}, "run_times": {"this_property": ["r²SCAN single point with band energies, 8 runs (7 atoms, 288 k-points): from 10 s (bands at 128 k-points) to 25 s (bands at 1,285 k-points) on 16 vCPUs (AMD EPYC), summing to 2.1 min.", "BoltzTraP2, band interpolation and Boltzmann transport, 4 runs (7 atoms, 5 bands): from 4 s (128 irreducible k-points) to 35 s (2,570 irreducible k-points) on 4 vCPUs (AMD EPYC), summing to 50 s.", "Together these used 38 vCPU-minutes."]}}